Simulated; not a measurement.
{"formula": "Hf4N3", "space_group": "I4/mmm", "property": "plasma frequency and Fermi velocity", "method": {"name": "r²SCAN", "program": "The DFT code and BoltzTraP2 26.3.1", "known_error": "In our tests on 28 metals, its plasma frequencies missed the measured ones by 13% in the median and were mostly too high, most of all in the magnets Fe and FeSn, at 1.7 and 2.6 times the measured."}, "notes": ["BoltzTraP2 interpolated the bands from 210 irreducible k-points. The sums over the Fermi surface are at 300 K, without spin–orbit coupling. The plasma frequency is Drude's, unscreened. All electrons are taken to have one mean free path λ, which isn't calculated. Correlations that make electrons heavier are left out."], "caution": "The crystal's structure or ground state is in some doubt; see the notes after the results.", "structure": {"cell": {"a": 4.514, "c": 9.092}, "sites": [["Hf", "4c", 0, 0.5, 0], ["Hf", "4e", 0, 0, 0.2399], ["N", "2a", 0, 0, 0], ["N", "4d", 0, 0.5, 0.25]], "relaxed_in": "r²SCAN", "starting_structure": "a calculated one from the Alexandria database"}, "values": {"plasma_frequency_eV": 4.44, "rms_fermi_velocity_1e5_m_per_s": 4.87, "resistivity_times_mean_free_path_1e-16_ohm_m2": 14.2, "lowest_plasma_frequency_eV": 4.27, "highest_plasma_frequency_eV": 4.75, "resistivity_times_mean_free_path_along_best_axis_1e-16_ohm_m2": 14.1, "resistivity_times_mean_free_path_along_worst_axis_1e-16_ohm_m2": 14.5}, "ground_state": {"method": "r²SCAN", "program": "dft", "energy_above_hull_meV_per_atom": 76, "magnetic_order": "none"}, "notes_on_the_results": {"notes": ["The plasma frequency is 4.27 eV in the ab plane and 4.75 along c, with a root mean square of 4.44.", "The resistivity times λ is 14.1 × 10⁻¹⁶ Ω m² in the ab plane and 14.5 along c, with a harmonic mean of 14.2.", "The remaining notes are on the crystal's structure and ground state.", "Another structure of this formula, one from the Materials Project in space group R3m, lies 23 meV per atom below the crystal."]}, "run_times": {"this_property": ["r²SCAN single point with band energies, 3 runs (7 atoms, 432 k-points): from 11 s (bands at 84 k-points) to 22 s (bands at 320 k-points) on 4 vCPUs (AMD EPYC), summing to 49 s.", "BoltzTraP2, band interpolation and Boltzmann transport, 2 runs (7 atoms, 3 bands): 8 s (210 irreducible k-points) and 9 s (84 irreducible k-points) on 4 vCPUs (AMD EPYC).", "Together these used 4.4 vCPU-minutes."]}}